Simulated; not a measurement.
{"formula": "Sr3Zn2As4", "space_group": "C2/m", "property": "plasma frequency and Fermi velocity", "method": {"name": "r²SCAN+rVV10", "program": "The DFT code and BoltzTraP2 26.3.1", "known_error": "In our tests on 28 metals, its plasma frequencies missed the measured ones by 13% in the median and were mostly too high, most of all in the magnets Fe and FeSn, at 1.7 and 2.6 times the measured."}, "caution": "Some of these results are doubtful; see the notes after them.", "structure": {"cell": {"a": 16.078, "b": 4.302, "c": 6.931, "beta": 112.67}, "sites": [["Sr", "2a", 0, 0, 0], ["Sr", "4i", 0.1424, 0, 0.5801], ["Zn", "4i", 0.3283, 0, 0.0314], ["As", "4i", 0.2066, 0, 0.1868], ["As", "4i", 0.4915, 0, 0.3148]], "relaxed_in": "r²SCAN+rVV10", "starting_structure": "a calculated one, made by putting other elements into a structure from the Materials Project or the Crystallography Open Database and relaxing it with the learned potential PET-OMat"}, "values": {"plasma_frequency_eV": null, "rms_fermi_velocity_1e5_m_per_s": null, "resistivity_times_mean_free_path_1e-16_ohm_m2": null}, "ground_state": {"method": "r²SCAN+rVV10", "program": "dft", "energy_above_hull_meV_per_atom": 0, "magnetic_order": "none"}, "notes_on_the_results": {"notes": ["The sums over the Fermi surface are at 300 K, without spin–orbit coupling. The plasma frequency is Drude's, unscreened. All electrons are taken to have one mean free path λ, which isn't calculated. Correlations that make electrons heavier are left out. The figures below failed a check, so they are only a guide, and aren't given as values.", "The plasma frequency is 1.42 eV at 2° from c, 1.30 along b and 0.29 at 2° from the normal to the bc plane, with a root mean square of 1.12. The root-mean-square velocity is 3.53 × 10⁵ m/s. On their own k-mesh, these sums have 0.095 states per eV and atom at the Fermi level.", "The resistivity times λ is 93.8 × 10⁻¹⁶ Ω m² along c, 109 along b and 1800 normal to the bc plane, with a harmonic mean of 147. A product of over 999 isn't given as a value, since it is only rough, and the k-mesh's noise can make it far too low.", "These figures aren't quite converged: between the two densest k-meshes that were used, the lowest, the middle and the highest plasma frequency differ by 0.01, 0.05 and 0.05 eV, and their root mean square by 4%.", "These figures fail our check of the slopes at some points, where the interpolated ones are about 6% too shallow.", "The remaining notes are on the crystal's structure and ground state.", "The ground state's bands, in r²SCAN+rVV10, touch or overlap only slightly, and that functional can close a real gap."]}, "run_times": {"this_property": ["r²SCAN+rVV10 single point with band energies, 17 runs (9 atoms, 243 k-points): from 11 s (bands at 320 k-points) to 2.1 min (bands at 2,641 k-points) on 16 vCPUs, summing to 11 min.", "BoltzTraP2, band interpolation and Boltzmann transport, 4 runs (9 atoms, 3 bands): from 2 s (112 irreducible k-points) to 19 s (2,071 irreducible k-points) on 4 vCPUs (AMD EPYC), summing to 28 s.", "BoltzTraP2, band interpolation and Boltzmann transport, 2 runs (9 atoms, 3 bands): 81 s (6,132 irreducible k-points) and 8.9 min (13,208 irreducible k-points) on 32 vCPUs (Intel Xeon).", "Together these used 8.6 vCPU-hours."]}}